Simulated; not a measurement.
{"step": "Zr(C2H5)Br3* + H* → ZrBr3* + C2H6*", "face": "D0₂₃-ZrAl₃(110)", "about": "Part of a network of reactions for the thermal atomic layer deposition of ZrAl3 on itself. The slab was cut from the crystal at rev-vdW-DF2's lattice (a = 4.007, c = 17.296 Å), and is 8.6 Å thick, with its lowest 57% of atoms held and Al outermost. In rev-vdW-DF2 it had the lowest surface energy of 26 endings of 5 low-index faces that aren't polar, each in its smallest cell, at chemical potentials midway between those of the film's equilibria with its two neighbouring solids. In rev-vdW-DF2's tests of this slab with Cl, CO and an adatom, a finer k-mesh than the energies' moved an energy of adsorption by up to 0.03 eV (1.9%), a wider cell (where the site was the same) by 0.01 eV (0.7%), and more held layers by 0.05 eV (3.6%), where the percentages are of those energies' mean size. The film is taken to be this form of the crystal, though it may grow in another, or be amorphous.", "method": "Plane-wave PAW DFT in our DFT code. rev-vdW-DF2 made the structures and vibrations, from starts that learned potentials proposed, and r²SCAN+rVV10, optB88-vdW and RPBE are single points on those structures. optB88-vdW is close kin to rev-vdW-DF2, so their agreement shows little, and RPBE has no dispersion, so it binds large fragments too weakly. A star marks what is adsorbed. Each fragment is alone in its cell on a clean face, where a film that grows is crowded and rough. Energies are electronic, with no zero-point energy unless they say so. The slab is Al66Zr18, with its lowest 48 atoms held, in a cell of 1.47 nm² by 27.5 Å, with a dipole correction. Its k-mesh is 2×2 shifted for structures and 3×3 shifted for energies, which are extrapolated from a Gaussian smearing of 0.2 eV. Each energy had a search for lower electronic states. rev-vdW-DF2's also tested for a magnet, and the other methods have spin only where it found one. Wavenumbers are with the slab held still, so by the reduced mass the stretch of a bond to one of its atoms is too low, by up to about half where that atom is much the lighter. Reactants and products are each at their lowest found, and apart, from runs that aren't among those timed here. Atoms count as bonded within 1.22 times the sum of their covalent radii plus 0.1 Å, and hollows of different stacking aren't told apart.", "search": "The learned potential PET-MAD began 18 scans and 40 guesses with the bonds half made, and refined the lowest, which it also tried at 24 other places. Another learned potential climbed from 32 copies of the lowest tops. DFT tried 4 of the lowest paths, and a lower one may exist. Moves between sites and conformers are taken to be faster than the step. One calculator jumped between all these structures, which is the likely cause of any warning on its trajectory's energy.", "known_errors": ["Against 15 barriers of small molecules on Ru, Rh, Ir and NiAl, derived from measurements (three are those of functionals that match molecular beams, one of them RPBE), the mean absolute error was 0.41 eV (46% of the mean size) in rev-vdW-DF2, 0.50 (55%) in r²SCAN+rVV10, 0.35 (39%) in optB88-vdW and 0.16 (18%) in RPBE. On average rev-vdW-DF2 put the 7 from the gas 0.56 eV (77%) too low, the 5 splittings on the surface 0.29 eV (31%) too low and the 3 recombinations 0.28 eV (22%) too high. In rev-vdW-DF2, 29 differences between them of over 0.2 eV (0.87 on average) were 58% off, and 86% had the right sign. So rev-vdW-DF2 missed our pass mark (0.2 eV and 25%, with differences under 50% off and 85% right in sign). RPBE met it. Trends between faces are barely tested. No measured case had a halogen, a precursor or a large ligand, or was on Mo or a silicide.", "In all 26 whole reactions that were checked against tabulated enthalpies (of metal halides, carbonyls and RuO₄), all four methods put the way from the gaseous precursor to the film too far uphill, by a mean 1.6 to 1.9 eV a molecule (47% to 57% of the mean size). Their spread doesn't show this error, and how it's shared among the steps is unknown.", "A random 162 steps were searched again on PET-MAD alone, about three times as hard and from another seed. In rev-vdW-DF2 its top was over 0.1 eV lower (about 14% of a typical barrier) in 24, and that much higher in 11. Only 10 of the lower ones were converged saddles that lead to the products, and those were at most 0.5 eV lower.", "As a test of the program alone, VASP made r²SCAN+rVV10 single points on the same structures for 1099 steps of smaller fragments without spin. Its barriers differed from our DFT code's by a mean 0.004 eV (0.6% of their mean size), and by at most 0.03."], "outcome": "The top is a saddle that was converged on DFT's forces, with a negative curvature along its mode. DFT relaxations from its two sides gave the structures before and after it. Those could stop at 0.05 eV/Å, so either may be a shelf and no true minimum.", "top_above_the_reactants_eV": {"rev-vdW-DF2": 0.8, "r²SCAN+rVV10": 0.82, "optB88-vdW": 0.8, "RPBE": 0.61, "range": "0.21 eV, 28% of their mean size (0.02 eV without RPBE)"}, "reaction_energy_eV": {"rev-vdW-DF2": 0.21, "r²SCAN+rVV10": 0.33, "optB88-vdW": 0.19, "RPBE": -0.29, "range": "0.62 eV, 243% of their mean size (0.14 eV without RPBE)", "signs": "differ, but only by RPBE's"}, "rates": {"about": "By transition-state theory, at kT/h over the highest in free energy of the top and the two sides, with no tunnelling, diffusion or count of equivalent paths. Where two fragments meet, a constant is per site, and is to be multiplied by both coverages. The adsorbate's atoms vibrate harmonically on a rigid slab, with imaginary modes and those under 50 cm⁻¹ raised to that, which understates the entropy of what is loosely bound.", "°C": [200, 300, 400], "forward": {"rev-vdW-DF2_zero_point_change_to_the_top_eV": 0.0, "rev-vdW-DF2_prefactor_over_the_top_at_300_°C_per_s": "2.2e+13", "log10_rate_constant_per_s": {"rev-vdW-DF2": [4.8, 6.4, 7.5], "r²SCAN+rVV10": [4.5, 6.1, 7.2], "optB88-vdW": [4.8, 6.4, 7.4], "RPBE": [6.8, 8.0, 8.9], "range": [2.3, 1.9, 1.7], "range_without_RPBE": [0.3, 0.3, 0.3]}}, "backward": {"rev-vdW-DF2_zero_point_change_to_the_top_eV": -0.14, "rev-vdW-DF2_prefactor_over_the_top_at_300_°C_per_s": "2.0e+10", "log10_rate_constant_per_s": {"rev-vdW-DF2": [5.6, 6.4, 7.0], "r²SCAN+rVV10": [6.5, 7.1, 7.6], "optB88-vdW": [5.3, 6.2, 6.8], "RPBE": [2.2, 3.6, 4.6], "range": [4.3, 3.5, 3.0], "range_without_RPBE": [1.2, 0.9, 0.8]}}}, "in_rev-vdW-DF2": {"apart": {"Zr(C2H5)Br3*": "Zr to 4 Al and 1 Zr; Br to 1 Al (×3); C to 1 Al", "H*": "H to 2 Al", "ZrBr3*": "Zr to 4 Al and 1 Zr; Br to 1 Al (×3)", "C2H6*": "no bond to the slab"}, "along_the_path": {"before": {"eV_against_the_top_on_the_structures_mesh": -0.37, "parting_Zr1–C5_Å": 2.27, "forming_C5–H12_Å": 2.28, "bonded": "Zr to 4 Al and 1 Zr; Br to 1 Al (×3); H to 1 Al"}, "top": {"eV_against_the_top_on_the_structures_mesh": 0.0, "parting_Zr1–C5_Å": 2.44, "forming_C5–H12_Å": 1.51, "bonded": "Zr to 4 Al and 1 Zr; Br to 1 Al (×3); H to 1 Al"}, "after": {"eV_against_the_top_on_the_structures_mesh": -0.57, "parting_Zr1–C5_Å": 3.55, "forming_C5–H12_Å": 1.11, "bonded": "Zr to 4 Al and 1 Zr; Br to 1 Al (×3)"}}, "at_the_top": {"bonds_to_the_slab_Å": {"Zr1–Al(s)": [2.84, 3.17, 3.18, 3.42], "Zr1–Zr(s)": [3.18], "Br2–Al(s)": [2.53], "Br3–Al(s)": [2.52], "Br4–Al(s)": [2.6], "H12–Al(s)": [1.94]}, "own_bonds_Å": {"Zr1–Br2": 2.75, "Zr1–Br3": 2.82, "Zr1–Br4": 2.68, "Zr1–C5": 2.44, "C5–C8": 1.52, "Zr1–H12": 1.93}, "bader_charge_e": -1.32, "bader_charges_e": {"Zr1": 1.5, "Br2": -0.72, "Br3": -0.74, "Br4": -0.69, "C5": -0.26, "C8": 0.03}, "work_function_eV": {"clean": 4.21, "with_it": 4.25}, "d_band_centre_of_the_bonded_atoms_when_clean_eV": 1.24, "largest_move_of_a_slab_atom_Å": 0.15, "wavenumbers_cm-1": "905i 33 42 49 76 83 87 92 102 112 121 123 135 147 174 200 216 301 322 580 784 893 962 999 1126 1206 1361 1371 1436 1443 1629 2836 2923 2981 2991 3010", "structure_Å": "Zr1 0.00 0.00 1.65; Br2 -0.37 2.61 2.42; Br3 -2.69 -0.18 2.49; Br4 0.07 -2.58 2.40; C5 1.89 0.26 3.17; H6 2.18 1.32 3.11; H7 1.11 0.16 3.95; C8 3.09 -0.63 3.50; H9 3.53 -0.35 4.48; H10 2.80 -1.69 3.54; H11 3.88 -0.53 2.74; H12 1.92 -0.20 1.73; Zr(s) -0.55 0.03 -1.48; Al(s) -1.07 2.49 0.00; Al(s) -2.99 0.47 0.08; Al(s) 2.11 -0.53 -0.17; Al(s) 0.03 -2.58 -0.20"}}, "run_times": ["a search for a fragment's poses with the learned potential PET-MAD (95 atoms): 864 s on 16 vCPUs (AMD EPYC).", "a search for a step's saddles with the learned potential PET-MAD (96 atoms): 2,051 s on 16 vCPUs (AMD EPYC).", "rev-vdW-DF2 search for a saddle and its ends in our DFT code, with the learned potential PET-MAD choosing the steps, 2 runs (96 atoms): 758 to 762 s each on 16 vCPUs (AMD EPYC, Intel Xeon).", "rev-vdW-DF2 relaxation of a slab in our DFT code (84 atoms): 34 s on 16 vCPUs (Intel Xeon).", "rev-vdW-DF2 single point on a slab in our DFT code, with a search for lower electronic states, 3 runs (84 to 96 atoms): 20 to 736 s each on 16 vCPUs (AMD EPYC, Intel Xeon).", "r²SCAN+rVV10 single point on a slab in our DFT code, with a search for lower electronic states, 2 runs (84 to 96 atoms): 112 to 233 s each on 16 vCPUs (AMD EPYC, Intel Xeon).", "optB88-vdW single point on a slab in our DFT code, with a search for lower electronic states, 2 runs (84 to 96 atoms): 71 to 122 s each on 16 vCPUs (AMD EPYC, Intel Xeon).", "RPBE single point on a slab in our DFT code, with a search for lower electronic states, 2 runs (84 to 96 atoms): 30 to 37 s each on 16 vCPUs (AMD EPYC).", "searches for saddles and their ends with a learned potential, and not DFT (96 atoms): 23 s on one shared H100.", "rev-vdW-DF2 force constants of an adsorbate by finite differences in our DFT code, 2 runs (96 atoms): 1,100 to 1,447 s each on 16 vCPUs (Intel Xeon)."]}